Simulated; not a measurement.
{"formula": "YAg(CO3)2", "space_group": "C2/c", "property": "band gap", "method": {"name": "HSE06, without phonons or spin–orbit coupling, but for the values that name the coupling", "program": "dft"}, "notes": ["HSE06's band edges were sought on its k-mesh, at points where the ground state's bands lie at or near their edges, and where its own levels pointed to a narrower gap. So a place that symmetry doesn't fix is usually taken from those bands, and is only rough.", "Coordinates of k are in the reciprocal axes of the conventional cell."], "values": {"band_gap_eV": 4.95, "gap_type": "indirect, but nearly direct", "valence_top_at": "near k = (0.1, 0, 0.17)", "conduction_bottom_at": "Γ", "least_direct_gap_eV": 4.97, "least_direct_gap_at": "Γ", "band_gap_with_spin_orbit_eV": 4.92}, "structure": {"cell": {"a": 9.583, "b": 8.234, "c": 7.195, "beta": 119.97}, "sites": [["Ag", "4e", 0, 0.0704, 0.25], ["Y", "4e", 0, 0.5873, 0.25], ["C", "8f", 0.239, 0.3642, 0.2792], ["O", "8f", 0.0932, 0.3753, 0.1169], ["O", "8f", 0.1537, 0.2151, 0.7327], ["O", "8f", 0.2364, 0.0565, 0.5526]], "relaxed_in": "r²SCAN", "starting_structure": "a calculated one from the Alexandria database"}, "ground_state": {"method": "r²SCAN", "program": "dft", "energy_above_hull_meV_per_atom": 9, "band_gap_eV": 3.63, "magnetic_order": "none"}, "notes_on_the_results": {"notes": ["At their nearest, the two edges' k-points lie 0.22 Å⁻¹ apart.", "The gap with spin–orbit coupling is HSE06's, less the 0.03 eV that the coupling takes from the gap in r²SCAN on this structure."], "on_the_method": {"known_error": "In our tests on crystals other than halides to which it gave 4 to 6 eV, HSE06 missed 14 measured band gaps by 0.4 eV on average, nearly always too narrow, and 28 edges of absorption by as much, either way."}}, "run_times": {"this_property": ["HSE06 single point with band energies (20 atoms, 3×3×3 k-mesh, bands at 6 k-points): 23 s on 16 vCPUs (AMD EPYC).", "r²SCAN+SOC single point with band energies (20 atoms, 36 k-points, with a search for the band edges over many further k-points): 15 s on 16 vCPUs (AMD EPYC).", "Together these used 10 vCPU-minutes.", "Of these, the runs added for a study of the band edges with spin–orbit coupling (methods run: r²SCAN+SOC) used 4.0 vCPU-minutes.", "A calculation may also rest on runs that weren't added for it."]}}